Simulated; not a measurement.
{"material": "monolayer MoSe₂ on ZrTe₂", "family": "contacts to monolayer semiconductors", "design": {"channel": "MoSe2", "contact": "ZrTe2", "face": null}, "system": "monolayer MoSe₂ on ZrTe₂", "channel": "MoSe₂", "contact": "ZrTe₂", "contact_structure": "1T", "contact_face": "(0001)", "method": "One unstrained sheet on a slab of the contact, relaxed in r²SCAN+rVV10 by our DFT code, with 0.1 eV of Gaussian smearing, from a structure that the learned potential PET-MAD had chosen and relaxed. The free sheet's HSE06 band edges, with spin–orbit shifts from r²SCAN in VASP, are placed by the electrostatic potential at the sheet's innermost atoms. The values are the cells' weighted mean.", "check_against_measurements": {"summary": "Against published spectra of 18 monolayers on clean conductors (such as those of Bruix et al.), hole barriers were 0.20 eV off (root mean square, and 0.64 at worst), and the change from one channel to another 0.13 eV off, while three monolayer transistors' electron barriers (Xing et al. and Liu et al.) were 0.16 to 0.63 eV under the calculated ones. The change from one contact to another is much less sure: in those spectra it was 0.23 eV off, no better than predicting no change (0.20), and in devices, mostly of thicker flakes that were calculated as one sheet, it was 0.34 eV off against 0.42, a gain that rests on one laboratory's series, with only 5 of 14 large calculated changes measured at half their size or more. One more measured contact gave no result, as its relaxation didn't settle. A later comparison, with one spectrum each of MoSSe, WSSe, PtTe₂, phosphorene, arsenene and PbI₂ (such as that of Sakano et al.), was worse: their hole barriers were 0.38 eV off (0.73 for phosphorene), and a change of channel 0.41 eV, against 0.73 for predicting none. Beyond those, only the dichalcogenides of Mo and W, PtSe₂, InSe and GaSe were compared. The other properties, the metallic compounds and most of the other contacts weren't.", "properties": {"electron barrier": {"bar": "missed, with an error of 0.23 eV in a change of contact in spectra, against 0.20 for predicting no change, though it met the bar in devices and, over all the spectra, for a change of channel", "least_change_taken_as_resolved": "0.45 eV"}, "hole barrier": {"bar": "missed, with an error of 0.23 eV in a change of contact in spectra, against 0.20 for predicting no change, though it met the bar in devices and, over all the spectra, for a change of channel", "least_change_taken_as_resolved": "0.45 eV"}}, "failed": {"a barrier's change between two contacts, against spectra": "an error in a change of 0.23 eV, against a bar of 0.40 and 0.20 for predicting no change, though it beat that against devices"}}, "limits": "This is an ideal, clean and static contact to an undoped sheet, unlike a metal that is evaporated straight onto one. The free sheet's edges are moved rigidly, which leaves out the contact's screening of the gap and the mixing of their states. Barriers read from transistors can be far lower. Only pure Fe, Co and Ni have spin, and no charge density wave is looked for. The sheet can shift one thin slab's work function by up to about 0.3 eV.", "definitions": "The electron barrier is the sheet's conduction edge less the Fermi level, and the hole barrier the Fermi level less its valence edge. The spacing is between the two facing planes of atoms. The work of separation parts the two without letting either relax.", "free_sheet": {"structure": "2H", "lattice_A": [3.304, 3.304], "ionisation_energy_eV": 5.622, "electron_affinity_eV": 3.817}, "values": {"electron_barrier_eV": 1.158, "hole_barrier_eV": 0.647, "work_function_of_slab_underside_eV": 5.041, "vacuum_level_change_on_adding_sheet_eV": -0.062, "rigid_work_of_separation_J_per_m2": 0.268, "spacing_between_outer_planes_A": 3.571}, "cells": [{"contact_thickness": "2 layers", "contact_strains": [0.0007, 0.0007], "area_A2": 179.59, "weight": 1, "values": {"electron_barrier_eV": 1.158, "hole_barrier_eV": 0.647, "work_function_of_slab_underside_eV": 5.041, "vacuum_level_change_on_adding_sheet_eV": -0.062, "rigid_work_of_separation_J_per_m2": 0.268, "spacing_between_outer_planes_A": 3.571}, "largest_force_eV_per_A": 0.021, "structure_from_learned_potential": {"cell_A": [[-1.652, -14.305, 0.0], [11.563, -8.583, 0.0], [0.0, 0.0, 31.419]], "symbols": ["Mo", "Se", "Se", "Mo", "Se", "Se", "Mo", "Se", "Se", "Mo", "Se", "Se", "Mo", "Se", "Se", "Mo", "Se", "Se", "Mo", "Se", "Se", "Mo", "Se", "Se", "Mo", "Se", "Se", "Mo", "Se", "Se", "Mo", "Se", "Se", "Mo", "Se", "Se", "Mo", "Se", "Se", "Mo", "Se", "Se", "Mo", "Se", "Se", "Mo", "Se", "Se", "Mo", "Se", "Se", "Mo", "Se", "Se", "Mo", "Se", "Se", "Te", "Te", "Te", "Te", "Te", "Te", "Te", "Te", "Te", "Te", "Te", "Te", "Te", "Zr", "Zr", "Zr", "Zr", "Zr", "Zr", "Zr", "Zr", "Zr", "Zr", "Zr", "Zr", "Zr", "Te", "Te", "Te", "Te", "Te", "Te", "Te", "Te", "Te", "Te", "Te", "Te", "Te", "Te", "Te", "Te", "Te", "Te", "Te", "Te", "Te", "Te", "Te", "Te", "Te", "Te", "Zr", "Zr", "Zr", "Zr", "Zr", "Zr", "Zr", "Zr", "Zr", "Zr", "Zr", "Zr", "Zr", "Te", "Te", "Te", "Te", "Te", "Te", "Te", "Te", "Te", "Te", "Te", "Te", "Te"], "positions_A": [[6.668, -30.356, 22.763], [6.663, -28.448, 24.416], [6.657, -28.443, 21.112], [5.007, -27.494, 22.765], [5.009, -25.588, 24.417], [5.007, -25.591, 21.101], [3.359, -24.636, 22.759], [3.363, -22.728, 24.416], [3.362, -22.72, 21.111], [11.619, -33.225, 22.761], [11.617, -31.316, 24.417], [11.627, -31.318, 21.116], [9.966, -30.361, 22.76], [9.964, -28.454, 24.416], [9.966, -28.458, 21.101], [8.316, -27.497, 22.759], [8.314, -25.592, 24.415], [8.322, -25.589, 21.103], [6.662, -24.641, 22.758], [6.66, -22.733, 24.414], [6.665, -22.737, 21.104], [5.014, -21.772, 22.758], [5.011, -19.868, 24.414], [5.009, -19.863, 21.097], [3.359, -18.914, 22.76], [3.357, -17.01, 24.419], [3.362, -17.008, 21.104], [13.271, -30.358, 22.768], [13.267, -28.449, 24.417], [13.262, -28.451, 21.116], [11.612, -27.496, 22.762], [11.62, -25.59, 24.418], [11.623, -25.587, 21.106], [9.968, -24.639, 22.764], [9.966, -22.729, 24.417], [9.969, -22.727, 21.123], [8.31, -21.776, 22.764], [8.312, -19.868, 24.415], [8.311, -19.872, 21.104], [6.661, -18.916, 22.758], [6.667, -17.01, 24.417], [6.673, -17.001, 21.114], [5.01, -16.059, 22.767], [5.008, -14.148, 24.419], [5.01, -14.154, 21.119], [3.357, -13.192, 22.762], [3.36, -11.285, 24.417], [3.364, -11.286, 21.102], [13.272, -24.636, 22.761], [13.27, -22.73, 24.419], [13.27, -22.727, 21.105], [11.621, -21.772, 22.765], [11.615, -19.866, 24.417], [11.614, -19.866, 21.105], [9.963, -18.913, 22.758], [9.968, -17.009, 24.417], [9.969, -17.006, 21.1], [0.013, 0.005, 17.428], [0.522, -3.949, 17.461], [1.017, -7.91, 17.445], [4.216, -5.495, 17.447], [1.536, -11.881, 17.461], [4.714, -9.466, 17.451], [7.895, -7.034, 17.459], [2.042, -15.844, 17.453], [5.226, -13.404, 17.449], [8.393, -10.992, 17.456], [5.717, -17.386, 17.455], [8.916, -14.972, 17.453], [9.424, -18.916, 17.451], [1.416, -1.837, 15.678], [1.924, -5.794, 15.693], [2.429, -9.755, 15.694], [5.608, -7.339, 15.691], [2.938, -13.72, 15.693], [6.117, -11.297, 15.674], [9.289, -8.876, 15.682], [3.446, -17.679, 15.677], [6.623, -15.26, 15.701], [9.799, -12.837, 15.698], [7.134, -19.22, 15.694], [10.307, -16.8, 15.669], [-0.744, -12.175, 15.682], [0.653, -14.005, 13.917], [2.806, -3.666, 13.915], [3.316, -7.624, 13.926], [6.497, -5.207, 13.921], [3.818, -11.585, 13.921], [7.001, -9.16, 13.915], [8.524, -21.045, 13.919], [4.337, -15.542, 13.923], [7.513, -13.133, 13.924], [10.682, -10.711, 13.92], [8.008, -17.086, 13.921], [-0.367, -6.074, 13.92], [0.146, -10.046, 13.914], [0.0, 0.0, 10.533], [0.508, -3.962, 10.533], [1.016, -7.923, 10.533], [4.193, -5.502, 10.533], [1.525, -11.884, 10.533], [4.701, -9.464, 10.533], [7.878, -7.043, 10.533], [2.033, -15.846, 10.533], [5.21, -13.425, 10.533], [8.386, -11.004, 10.533], [5.718, -17.386, 10.533], [8.894, -14.966, 10.533], [9.403, -18.927, 10.533], [1.398, -1.834, 8.768], [1.906, -5.796, 8.768], [2.414, -9.757, 8.768], [5.591, -7.336, 8.768], [2.922, -13.718, 8.768], [6.099, -11.298, 8.768], [9.276, -8.877, 8.768], [3.431, -17.68, 8.768], [6.607, -15.259, 8.768], [9.784, -12.838, 8.768], [7.116, -19.22, 8.768], [10.292, -16.8, 8.768], [-0.762, -12.178, 8.768], [0.635, -14.012, 7.0], [2.795, -3.668, 7.0], [3.304, -7.63, 7.0], [6.48, -5.209, 7.0], [3.812, -11.591, 7.0], [6.988, -9.17, 7.0], [8.513, -21.054, 7.0], [4.32, -15.552, 7.0], [7.497, -13.132, 7.0], [10.673, -10.711, 7.0], [8.005, -17.093, 7.0], [-0.381, -6.089, 7.0], [0.127, -10.05, 7.0]]}, "structure_after_dft": {"cell_A": [[-1.652, -14.305, 0.0], [11.563, -8.583, 0.0], [0.0, 0.0, 31.419]], "symbols": ["Mo", "Se", "Se", "Mo", "Se", "Se", "Mo", "Se", "Se", "Mo", "Se", "Se", "Mo", "Se", "Se", "Mo", "Se", "Se", "Mo", "Se", "Se", "Mo", "Se", "Se", "Mo", "Se", "Se", "Mo", "Se", "Se", "Mo", "Se", "Se", "Mo", "Se", "Se", "Mo", "Se", "Se", "Mo", "Se", "Se", "Mo", "Se", "Se", "Mo", "Se", "Se", "Mo", "Se", "Se", "Mo", "Se", "Se", "Mo", "Se", "Se", "Te", "Te", "Te", "Te", "Te", "Te", "Te", "Te", "Te", "Te", "Te", "Te", "Te", "Zr", "Zr", "Zr", "Zr", "Zr", "Zr", "Zr", "Zr", "Zr", "Zr", "Zr", "Zr", "Zr", "Te", "Te", "Te", "Te", "Te", "Te", "Te", "Te", "Te", "Te", "Te", "Te", "Te", "Te", "Te", "Te", "Te", "Te", "Te", "Te", "Te", "Te", "Te", "Te", "Te", "Te", "Zr", "Zr", "Zr", "Zr", "Zr", "Zr", "Zr", "Zr", "Zr", "Zr", "Zr", "Zr", "Zr", "Te", "Te", "Te", "Te", "Te", "Te", "Te", "Te", "Te", "Te", "Te", "Te", "Te"], "positions_A": [[6.668, -30.352, 22.672], [6.665, -28.445, 24.329], [6.657, -28.441, 21.017], [5.008, -27.495, 22.674], [5.011, -25.586, 24.325], [5.008, -25.59, 21.007], [3.361, -24.63, 22.667], [3.366, -22.725, 24.329], [3.363, -22.716, 21.016], [11.621, -33.221, 22.669], [11.621, -31.315, 24.331], [11.63, -31.316, 21.02], [9.972, -30.36, 22.668], [9.966, -28.451, 24.324], [9.967, -28.456, 21.007], [8.317, -27.495, 22.667], [8.318, -25.59, 24.326], [8.324, -25.587, 21.008], [6.665, -24.639, 22.667], [6.663, -22.732, 24.327], [6.668, -22.734, 21.011], [5.017, -21.772, 22.668], [5.013, -19.864, 24.324], [5.011, -19.863, 21.005], [3.358, -18.914, 22.668], [3.36, -17.008, 24.325], [3.365, -17.009, 21.007], [13.273, -30.356, 22.679], [13.268, -28.446, 24.331], [13.262, -28.452, 21.021], [11.616, -27.494, 22.67], [11.624, -25.587, 24.326], [11.622, -25.584, 21.007], [9.971, -24.634, 22.673], [9.97, -22.727, 24.334], [9.969, -22.724, 21.03], [8.316, -21.776, 22.676], [8.314, -19.865, 24.327], [8.312, -19.873, 21.011], [6.665, -18.911, 22.667], [6.67, -17.006, 24.329], [6.675, -17.0, 21.017], [5.016, -16.056, 22.674], [5.01, -14.147, 24.331], [5.011, -14.155, 21.022], [3.361, -13.191, 22.668], [3.363, -11.284, 24.324], [3.365, -11.283, 21.005], [13.274, -24.634, 22.665], [13.274, -22.727, 24.325], [13.269, -22.723, 21.008], [11.62, -21.771, 22.674], [11.618, -19.863, 24.326], [11.614, -19.864, 21.009], [9.964, -18.912, 22.667], [9.97, -17.005, 24.325], [9.97, -17.003, 21.005], [0.004, -0.002, 17.422], [0.516, -3.957, 17.45], [1.01, -7.913, 17.434], [4.211, -5.498, 17.434], [1.532, -11.884, 17.452], [4.707, -9.473, 17.44], [7.883, -7.038, 17.448], [2.037, -15.848, 17.448], [5.223, -13.41, 17.432], [8.387, -10.998, 17.447], [5.71, -17.385, 17.439], [8.906, -14.977, 17.439], [9.417, -18.919, 17.446], [1.406, -1.832, 15.668], [1.911, -5.792, 15.676], [2.419, -9.755, 15.679], [5.598, -7.334, 15.674], [2.928, -13.717, 15.68], [6.106, -11.292, 15.658], [9.279, -8.876, 15.67], [3.434, -17.676, 15.662], [6.614, -15.256, 15.676], [9.79, -12.835, 15.685], [7.122, -19.217, 15.682], [10.298, -16.799, 15.656], [-0.757, -12.173, 15.674], [0.645, -14.008, 13.905], [2.798, -3.667, 13.898], [3.309, -7.628, 13.909], [6.49, -5.209, 13.903], [3.812, -11.589, 13.903], [6.996, -9.164, 13.897], [8.518, -21.048, 13.907], [4.327, -15.546, 13.904], [7.508, -13.132, 13.904], [10.676, -10.713, 13.906], [8.005, -17.092, 13.902], [-0.374, -6.08, 13.903], [0.136, -10.053, 13.9], [0.0, 0.0, 10.69], [0.508, -3.962, 10.69], [1.016, -7.923, 10.69], [4.193, -5.502, 10.69], [1.525, -11.884, 10.69], [4.701, -9.464, 10.69], [7.878, -7.043, 10.69], [2.033, -15.846, 10.69], [5.21, -13.425, 10.69], [8.386, -11.004, 10.69], [5.718, -17.386, 10.69], [8.894, -14.966, 10.69], [9.403, -18.927, 10.69], [1.398, -1.834, 8.925], [1.906, -5.796, 8.925], [2.414, -9.757, 8.925], [5.591, -7.336, 8.925], [2.922, -13.718, 8.925], [6.099, -11.298, 8.925], [9.276, -8.877, 8.925], [3.431, -17.68, 8.925], [6.607, -15.259, 8.925], [9.784, -12.838, 8.925], [7.116, -19.22, 8.925], [10.292, -16.8, 8.925], [-0.762, -12.178, 8.925], [0.635, -14.012, 7.152], [2.795, -3.668, 7.152], [3.304, -7.63, 7.152], [6.48, -5.209, 7.152], [3.812, -11.591, 7.152], [6.988, -9.17, 7.152], [8.513, -21.054, 7.152], [4.32, -15.552, 7.152], [7.497, -13.132, 7.152], [10.673, -10.711, 7.152], [8.005, -17.093, 7.152], [-0.381, -6.089, 7.152], [0.127, -10.05, 7.152]]}}], "run_times": ["starting structure from the learned potential PET-MAD (135 atoms): 46 s on 16 vCPUs (AMD EPYC).", "r²SCAN+rVV10 relaxation in our DFT code (135 atoms): 951 s on 60 vCPUs (AMD EPYC).", "r²SCAN+rVV10 single point in our DFT code (135 atoms): 343 s on 60 vCPUs (AMD EPYC).", "r²SCAN+rVV10 single points on the whole and its two parts in our DFT code (135 atoms): 220 s on 60 vCPUs (AMD EPYC)."]}